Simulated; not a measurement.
{"formula": "CaMg9Al3", "space_group": "C2/m", "property": "orbital make-up of the electronic states", "method": {"name": "r²SCAN, with Löwdin's projections of the states", "program": "our DFT code", "known_error": "In our tests on 61 crystals, our DFT code and VASP agreed within 0.05 eV on a centre and 1 point on a share nine times in ten, but another choice of orbitals often changes a share by 10 to 60% of itself, and typically moves a centre by 0.1 eV, or by 0.3 for an early metal's d and 0.7 for a metal's p."}, "notes": ["Our DFT code projects the states on free atoms' orbitals, made orthogonal by Löwdin's method, and our own script averages over energy, so counts and shares are approximate.", "A shell's centre is the mean energy of the middle 80% of its filled states, over all its element's atoms, and its marks are the means around their 10% and 90% points. Its count includes its share of the bonds, so a formally empty shell has one too.", "Energies are from the Fermi level, and states are counted down to −17 eV. A shell may have gaps between its marks, so its centre is a mean and needn't be a level. Weight in a distant band can pull a mark far out, and the centre too.", "Densities of states are of both spins, and are converged to about 5%, except beside narrow peaks and in dips. Those at the Fermi level are averaged over about 0.1 eV, so beside a steep edge they take in its tail.", "The empty d shell of Ca is projected on for the shares, and not for the counts.", "The d shell of Ca is wide enough to take in part of the neighbours' states, so its weight at the Fermi level can be too high."], "caution": "Some of these results are doubtful; see the notes after them.", "structure": {"cell": {"a": 5.665, "b": 14.245, "c": 7.656, "beta": 111.38}, "sites": [["Ca", "2a", 0, 0, 0], ["Mg", "2c", 0, 0, 0.5], ["Mg", "8j", 0.1027, 0.3912, 0.2124], ["Mg", "8j", 0.1748, 0.1779, 0.3483], ["Al", "2d", 0, 0.5, 0.5], ["Al", "4e", 0.25, 0.25, 0]], "relaxed_in": "r²SCAN", "starting_structure": "a calculated one from the Alexandria database"}, "values": {"filled_shells": {"Al 3p": {"electrons_per_atom": 3.4, "centre_eV": -2.78, "lower_mark_eV": -5.4, "upper_mark_eV": -0.7}}, "states_at_the_fermi_level_per_eV_per_atom": 0.4, "mean_states_per_eV_per_atom_in_ranges_from_the_fermi_level": {"−1.5 to 0 eV": 0.38, "−0.3 to 0 eV": 0.38, "0 to 0.3 eV": 0.38, "0 to 1.5 eV": 0.43}, "shares_at_the_fermi_level_percent": {"Al 3p": 22, "Ca 3d": 11, "the rest": 67}, "states_at_the_fermi_level_per_eV_per_atom_of_its_element": {"Ca 3d": 0.55, "Al 3p": 0.39}}, "ground_state": {"method": "r²SCAN", "program": "our DFT code", "energy_above_hull_meV_per_atom": 35, "magnetic_order": "none"}, "notes_on_the_results": {"notes": ["Within 1.5 eV of the Fermi level the density of states, per eV and atom and averaged over about 0.1 eV, is highest (0.52) at +1.10 eV. Within 1.5 eV of the Fermi level it is lowest (0.35) at −1.45 eV.", "The rest of the states lies in shells that aren't named, such as most elements' outer s, or in no orbital, as between the atoms. At the Fermi level it is so large that the named shells are a poor description. Most metals' empty p shells aren't projected on, so their neighbours' counts and shares take in part of that weight."]}, "run_times": {"this_property": ["Our DFT code, r²SCAN single point with density of states, 2 runs (13 atoms, 245 k-points, 1,521-point k-mesh for the density of states): 40 to 46 s each on 16 vCPUs (AMD EPYC).", "Of these, the runs added for the analysis of the shells (methods run: r²SCAN) used 12 vCPU-minutes.", "Of these, the runs added for the analysis of the Fermi level (methods run: r²SCAN) used 11 vCPU-minutes.", "A calculation may also rest on runs that weren't added for it."]}}